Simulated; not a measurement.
{"property": "core-level binding energies and their shifts (XPS)", "surface": "bare monoclinic HfO₂(-111)", "species": "C2H4 (ethylene), adsorbed whole. 2 of its C are each bonded to 1 Hf of the surface.", "structure_from": "r²SCAN+rVV10 in our DFT code relaxed it, after a search with a learned potential. It's the lowest structure found in which the adsorbate stays whole, and its reactions, which may lead lower, weren't searched for. In that functional it lies at -0.66 eV from the clean slab and the free adsorbate.", "series": ["Core levels after adsorption of the C2 hydrocarbons on bare monoclinic HfO₂(-111), changing the order of the C–C bond", "Core levels after adsorption of C2H4 on bare oxides, changing the oxide", "Core levels after adsorption of C2H4 on monoclinic HfO₂(-111), changing how the surface is ended"], "slab": "The slab was cut from the bulk crystal, with 3 trilayers, of which the lowest is held. Its back is bare and relaxed. Here its cell has 72 O, 36 Hf, 2 C and 4 H in all, on 1.31 nm², which makes 0.76 of the added species per nm².", "definition": "A binding energy is the energy that takes one electron out of that atom's core shell, with the other electrons relaxed and the nuclei held, as in the main line of an X-ray photoelectron spectrum (XPS). It counts from the clean face's vacuum level, with the substrate's own lines held where they are on the clean face, as spectra are aligned in practice. A measured spectrum counts from the sample's Fermi level, and so lies several eV lower, so it's the distances between the lines here, the substrate's included, that compare with one. A shift is this line less the other, so that a positive one is a higher binding energy. Its initial-state part is the change in the depth of the shell's Kohn–Sham level without a hole, and its final-state part is the rest, which is negative where the hole is better screened. Satellites, multiplets and vibrations are left out.", "method": "Plane-wave PAW DFT in VASP 6.6.1, in r²SCAN, HSE06 and PBEsol, all on that one structure, with a cutoff of 450 eV, real-space projectors, Gaussian smearing of 0.05 eV, the Γ point, and the Coulomb kernel cut off across the vacuum. The PAW files are O, Hf_sv_GW, C and H. Each energy is the difference of two self-consistent total energies, with and without the hole (ΔSCF). The hole is spherical and has no spin, and the rest of the core is frozen. The runs have no spin. The electron leaves the slab. Our own classical correction turns the thin slab, with a hole in every cell, into a thick solid with one hole. It treats the hole as a charge in a layered dielectric (after Komsa and Pasquarello, Phys. Rev. Lett. 110, 095505, 2013), whose permittivity is the slab's own answer to a field in r²SCAN. With a hole the bands' fillings are held, with few or no empty bands, so VASP's warnings of too few bands and of their order are expected. The energy is minimised until a step gains under 3 meV, or for at most 16 steps (twice, if those still gain over 30), in PBEsol from the ground state's orbitals, and then in each other functional from the last one's. That aims at the state which grows out of the ground state, though where the hole pulls an empty level down, electrons can drift into it. Charges are Bader's, from critic2, and count the hole's own. They're only a rough guide to a shift, since a hole makes its atom's basin swell, and the border between two atoms of one element moves easily. So a species' gain of Bader electrons overstates what the hole draws from the slab, most of all where its atom is bonded to the surface. A bond here is a distance within about 0.4 Å of the sum of two covalent radii.", "scale": "The calculation gives only differences, so each functional is made to match one measured line of each element, which no shift depends on: C 1s at 290.84 eV in CH4 gas (as given by Wang and Chong, 2025); Hf 4f7/2 at 14.2 eV from the Fermi level in hafnium (as given by the X-Ray Data Booklet), with HSE06 made to match r²SCAN on HfCl4 gas instead; O 1s at 539.9 eV in H2O gas (as given by Ozaki et al., 2016). ", "known_errors": "Our lab check was on OH, water and small molecules on oxides, half of them on TiO₂. r²SCAN missed 14 measured shifts between two lines of one element in one sample by 0.30 eV on average, or 11% of their mean size (HSE06 by 0.31 eV and PBEsol by 0.29 eV), and by 1.1 at most, and had the right sign in 14 of the 14 of 0.2 eV or more. It missed 4 distances between lines of unlike elements by 0.34 eV on average, or 0.16% (HSE06 by 0.26 eV and PBEsol by 0.53 eV), and by 0.5 at most. That met our own marks. It had no case like this one, with such a species on this sort of substrate, so these values' errors may be larger. A transition metal's own line in a compound is less sure: r²SCAN missed 6 measured shifts of Ti, Cr, Fe and Co between gases by 0.45 eV on average, or 18% (HSE06 by 0.30 eV). The scale of Hf is set in a metallic crystal, and carries over to other materials less well. On such scales r²SCAN's binding energies of gases were off from measurements by -0.1 to +0.1 eV for Sn, -1.2 to -0.3 eV for Ti, -1.1 to -0.3 eV for Cr, +0.3 to +0.4 eV for Fe and +0.2 to +0.9 eV for Co (at most 0.3%), and no other element was tested. A distance between such a line and another element's has that error too, and shifts between like compounds should be surer. On the molecules by which we chose the PAW files, r²SCAN's shifts differed on average from those of all-electron PySCF, whose whole core relaxes, by 0.05 eV for C (1%; 10 molecules; 0.03 eV in the final-state part alone), 0.04 eV for Hf (2%; 3 molecules; 0.25 eV in the final-state part alone) and 0.03 eV for O (2%; 8 molecules; 0.05 eV in the final-state part alone). In tests on a few insulators and semiconductors, a line moved by 0.03 eV on average and 0.16 at most with the holes twice as far apart, at the same coverage (21 holes, in PBEsol); by 0.03 eV on average and 0.10 at most with a thicker slab (9 holes, in PBEsol); by 0.01 eV on average and 0.08 at most with a finer k-mesh (15 holes, in PBEsol); by 0.03 eV on average and 0.13 at most with a cutoff of 600 eV and exact projectors (9 holes, in r²SCAN). Between our thin slabs of one compound, the distance of the substrate's own lines from each other varies by up to about 0.4 eV (0.7 in SrTiO₃). No shift of a surface species from a free molecule was checked against measurements, and such a one also has the error of the face's vacuum level. The lines are for this coverage, and include the field of the species in the other cells. In three PBEsol tests outside metals, a quarter of the coverage moved a line by 0.14 to 0.37 eV, or 14 to 27% of the species' change to the vacuum level. A line also depends on its structure: bonds 0.02 Å shorter moved one molecule's Hf 4f by 0.22 eV.", "substrate": {"about": "Its own lines are of a hole on one atom near the clean slab's middle, which is only 4 Å under its outermost atoms, moved by their initial-state shifts to the mean of that element's atoms there.", "binding_energy_eV": {"Hf 4f7/2": {"r²SCAN": 21.57, "HSE06": 21.54, "PBEsol": 21.24}, "O 1s": {"r²SCAN": 535.48, "HSE06": 535.48, "PBEsol": 535.65}}, "standard_deviation_of_those_atoms'_levels_in_r²SCAN_eV": {"Hf": 0.1, "O": 0.33}, "electronic_permittivity_in_the_slab's_middle_in_r²SCAN": 4.5, "change_of_the_vacuum_level_from_the_clean_face's_in_r²SCAN_eV": -0.26}, "lines": [{"line": "C 1s", "atom": "C1", "which_is": "C in C2H4, bonded to 2 H and C, and to Hf of the surface", "atoms_like_it_with_itself": 2, "bond_lengths_ang": {"H": [1.09, 1.09], "C": [1.33], "surface Hf": [2.9]}, "height_over_the_clean_face's_outermost_heavy_atom_ang": 1.6, "binding_energy_eV": {"r²SCAN": 290.11, "HSE06": 290.2, "PBEsol": 290.1}, "shifts": [{"from": "free C2H4's C bonded to 2 H and C", "eV": {"r²SCAN": -0.72, "HSE06": -0.65, "PBEsol": -0.83}, "initial-state_part_in_r²SCAN_eV": 0.88, "final-state_part_in_r²SCAN_eV": -1.6}], "in_r²SCAN": {"bader_charge_without_and_with_the_hole_e": [-0.1, -1.25], "species'_gain_of_bader_electrons_with_the_hole": 0.2, "range_of_the_like_atoms'_initial-state_shifts_from_this_one_eV": [0.0, 0.11], "correction_for_the_hole's_images_already_included_eV": 2.58}}, {"line": "Hf 4f7/2", "atom": "Hf2", "which_is": "surface Hf bonded to 6 O, and to 2 C of the species", "atoms_like_it_with_itself": 1, "bond_lengths_ang": {"O": [2.05, 2.08, 2.1, 2.14, 2.23, 2.27], "species C": [2.9, 2.9]}, "height_over_the_clean_face's_outermost_heavy_atom_ang": -1.1, "binding_energy_eV": {"r²SCAN": 21.88, "HSE06": 21.87, "PBEsol": 21.54}, "shifts": [{"from": "the substrate's own line", "eV": {"r²SCAN": 0.31, "HSE06": 0.34, "PBEsol": 0.3}, "initial-state_part_in_r²SCAN_eV": 0.28, "final-state_part_in_r²SCAN_eV": 0.03}], "in_r²SCAN": {"bader_charge_without_and_with_the_hole_e": [2.62, 2.73], "correction_for_the_hole's_images_already_included_eV": 2.2}}], "agreement_of_the_functionals": {"shifts_whose_sign_they_agree_on": 2, "shifts_whose_sign_they_disagree_on": 0, "their_mean_span": "0.11 eV, or 20% of the shifts' mean size"}, "clean_face's_top_atoms'_binding_energies_in_r²SCAN_eV": ["Hf bonded to 6 O, 1.4 Å deep: 21.67", "Hf bonded to 7 O, 1.4 Å deep: 21.33"], "structure": {"about": "In Å, with z along the outward normal. The atoms with lines are numbered, and the rest of the species and the slab's nearest atoms follow.", "cell_ang": [[11.87, 0.0, 0.0], [-4.945, 11.033, 0.0], [0.0, 0.0, 21.0]], "atoms": ["C1 0.00 0.00 0.00", "Hf2 -0.99 -0.40 -2.70", "C -1.25 -0.42 0.19", "H -2.10 0.24 0.07", "H -1.48 -1.44 0.50", "H 0.83 -0.68 0.16", "H 0.24 1.02 -0.29", "O -0.94 -0.73 -4.72", "O -2.20 -1.97 -2.08", "O 1.03 0.18 -2.80", "O 0.25 -2.14 -2.55", "O -3.01 0.07 -3.53", "O -1.59 1.72 -2.16", "O 1.13 2.66 -1.62", "Hf -4.04 -1.83 -3.05", "Hf 2.16 -1.60 -3.07", "Hf -2.67 0.14 -5.63", "Hf -1.04 -3.82 -2.53", "Hf -0.38 3.55 -2.53", "Hf 2.23 1.85 -3.06", "Hf -3.45 2.08 -3.06"]}, "run_times": ["the ground state of a slab in VASP, in PBEsol and then r²SCAN and then HSE06, with its answer to a field (114 atoms): 2,675 s on 16 vCPUs (AMD EPYC).", "a core hole of a slab in VASP, in PBEsol and then r²SCAN and then HSE06, 2 runs (114 atoms): 1,717 to 2,095 s each on 16 vCPUs (AMD EPYC)."]}